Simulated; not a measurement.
{"formula": "TaNbGaC", "space_group": "P-3m1", "property": "plasma frequency and Fermi velocity", "method": {"name": "r²SCAN", "program": "The DFT code and BoltzTraP2 26.3.1", "known_error": "In our tests on 28 metals, its plasma frequencies missed the measured ones by 13% in the median and were mostly too high, most of all in the magnets Fe and FeSn, at 1.7 and 2.6 times the measured."}, "notes": ["BoltzTraP2 interpolated the bands from 550 irreducible k-points. The sums over the Fermi surface are at 300 K, without spin–orbit coupling. The plasma frequency is Drude's, unscreened. All electrons are taken to have one mean free path λ, which isn't calculated. Correlations that make electrons heavier are left out."], "values": {"plasma_frequency_eV": 4.69, "rms_fermi_velocity_1e5_m_per_s": 5.58, "resistivity_times_mean_free_path_1e-16_ohm_m2": 13.7, "lowest_plasma_frequency_eV": 2.69, "highest_plasma_frequency_eV": 5.42, "resistivity_times_mean_free_path_along_best_axis_1e-16_ohm_m2": 10.5, "resistivity_times_mean_free_path_along_worst_axis_1e-16_ohm_m2": 34.3}, "structure": {"cell": {"a": 3.12, "c": 13.574}, "sites": [["Ta", "2d", "1/3", "2/3", 0.0904], ["Nb", "2d", "1/3", "2/3", 0.4094], ["Ga", "2d", "1/3", "2/3", 0.7503], ["C", "1a", 0, 0, 0], ["C", "1b", 0, 0, 0.5]], "relaxed_in": "r²SCAN", "starting_structure": "a calculated one from the Open Quantum Materials Database"}, "ground_state": {"method": "r²SCAN", "program": "dft", "energy_above_hull_meV_per_atom": 11, "magnetic_order": "none"}, "notes_on_the_results": {"notes": ["The plasma frequency is 5.42 eV in the ab plane and 2.69 along c, with a root mean square of 4.69. On their own k-mesh, these sums have 0.39 states per eV and atom at the Fermi level.", "The resistivity times λ is 10.5 × 10⁻¹⁶ Ω m² in the ab plane and 34.3 along c, with a harmonic mean of 13.7."]}, "run_times": {"this_property": ["r²SCAN single point with band energies, 2 runs (8 atoms, 441 k-points): 19 s (bands at 100 k-points) and 30 s (bands at 181 k-points) on 4 vCPUs (Intel Xeon).", "r²SCAN single point with band energies, 3 runs (8 atoms, 441 k-points): from 9 s (bands at 550 k-points) to 19 s (bands at 320 k-points) on 16 vCPUs, summing to 40 s.", "BoltzTraP2, band interpolation and Boltzmann transport, 3 runs (8 atoms, 5 bands): from 7 s (100 irreducible k-points) to 7 s (550 irreducible k-points) on 4 vCPUs (Intel Xeon), summing to 21 s.", "Together these used 15 vCPU-minutes."]}}